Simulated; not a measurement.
{"formula": "C6H5N3O4", "space_group": "P-1", "property": "Bader charges", "method": {"name": "r²SCAN+rVV10, with Bader's analysis of the density", "program": "our DFT code", "known_error": "In our tests on over 100 crystals, our DFT code's and VASP's mean charges of an element differed by 0.01 e in the median, and by about 0.3 e at most, in perchlorates, where our DFT code's match a calculation with all the electrons."}, "notes": ["Sites are numbered by element in the order of the structure's list, and are given only where an element's atoms differ by 0.05 e or more.", "A Bader charge is not an oxidation state: in a salt it's usually smaller, and in an alloy it also counts how the atoms share the space.", "Our own script averages the atoms' charges, and gives any maximum of the density on a bond between two like atoms of a non-metal or metalloid to those atoms.", "The remaining notes are on the crystal's structure and ground state.", "In a crystal of molecules, the gap in r²SCAN+rVV10 was typically 35 to 45% narrower than by G₀W₀ in our tests."], "values": {"mean_charges_e": {"C": 0.12, "H": 0.21, "O": -0.5, "N": 0.08}, "charges_of_unlike_sites_e": {"C1": 0.25, "C2": 0.02, "C3": 0.02, "C4": 0.03, "C5": 0.02, "C6": 0.01, "C7": 0.39, "C8": 0.39, "C9": 0.01, "C10": 0.03, "C11": 0.24, "C12": 0.02, "H1": 0.53, "H2": 0.14, "H3": 0.13, "H4": 0.12, "H5": 0.12, "H6": 0.14, "H7": 0.16, "H8": 0.11, "H9": 0.52, "H10": 0.13, "O1": -0.54, "O2": -0.47, "O3": -0.48, "O4": -0.5, "O5": -0.47, "O6": -0.49, "O7": -0.49, "O8": -0.53, "N1": 0.33, "N2": -0.81, "N3": 0.71, "N4": 0.71, "N5": -0.8, "N6": 0.33}, "mean_basin_volumes_Å3": {"C": 10.1, "H": 4.9, "O": 15.6, "N": 8.3}}, "structure": {"cell": {"a": 6.786, "b": 7.683, "c": 13.756, "alpha": 83.5, "beta": 79.36, "gamma": 82.21}, "sites": [["C", "2i", 0.1437, 0.0145, 0.28], ["C", "2i", 0.169, 0.9874, 0.3789], ["C", "2i", 0.1802, 0.8777, 0.2185], ["C", "2i", 0.2288, 0.8194, 0.4184], ["C", "2i", 0.2423, 0.7101, 0.2573], ["C", "2i", 0.2452, 0.3379, 0.7793], ["C", "2i", 0.26, 0.3266, 0.8802], ["C", "2i", 0.2633, 0.6801, 0.3574], ["C", "2i", 0.2832, 0.188, 0.7292], ["C", "2i", 0.3131, 0.1634, 0.9312], ["C", "2i", 0.3415, 0.0282, 0.7801], ["C", "2i", 0.3569, 0.0142, 0.8801], ["H", "2i", 0.1437, 0.5944, 0.8846], ["H", "2i", 0.1427, 0.0972, 0.4241], ["H", "2i", 0.1581, 0.9015, 0.1421], ["H", "2i", 0.2007, 0.4638, 0.7405], ["H", "2i", 0.2709, 0.6015, 0.2107], ["H", "2i", 0.2513, 0.7972, 0.4946], ["H", "2i", 0.2716, 0.1949, 0.6515], ["H", "2i", 0.3158, 0.1538, 1.0097], ["H", "2i", 0.3862, 0.4173, 0.3384], ["H", "2i", 0.395, 0.8862, 0.918], ["O", "2i", 0.009, 0.204, 0.1613], ["O", "2i", 0.0743, 0.3149, 0.2883], ["O", "2i", 0.184, 0.5143, 0.5482], ["O", "2i", 0.1984, 0.6804, 0.0279], ["O", "2i", 0.3166, 0.8753, 0.6495], ["O", "2i", 0.3242, 0.2661, 0.4899], ["O", "2i", 0.3384, 0.4132, 0.0619], ["O", "2i", 0.4767, 0.7389, 0.7639], ["N", "2i", 0.0729, 0.1894, 0.2413], ["N", "2i", 0.2088, 0.4858, 0.9228], ["N", "2i", 0.2527, 0.5265, 0.0092], ["N", "2i", 0.2746, 0.4263, 0.4815], ["N", "2i", 0.3318, 0.5076, 0.3891], ["N", "2i", 0.3807, 0.8715, 0.7273]], "relaxed_in": "r²SCAN+rVV10", "starting_structure": "a measured one from the Crystallography Open Database"}, "ground_state": {"method": "r²SCAN+rVV10", "program": "our DFT code", "energy_above_hull_meV_per_atom": 564, "magnetic_order": "none"}, "run_times": {"this_property": ["Our DFT code, r²SCAN+rVV10 single point with Bader charges (72 atoms, 72 k-points): 76 s on 16 vCPUs (Intel Xeon)."]}}